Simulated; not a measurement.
{"material": "Tl(0001) on MoSi₂(001) (molybdenum disilicide structure)", "family": "metal films on silicides and a germanide", "design": {"metal": "Tl(0001)", "substrate": "MoSi2(001)"}, "interface": "Tl(0001) on MoSi₂(001) (molybdenum disilicide structure)", "metal_structure": "hcp", "model": "A clean film on a clean face, at 0 K. It is strained to a common cell with at least six of its atoms to a layer, and never to a smaller one or a multiple of that, even where the two lattices match, so it usually meets the face at many different sites. The work of adhesion is the work to part them, or twice the metal's surface energy if that is less. The contact angle follows from it by the Young–Dupré equation.", "method": "r²SCAN+rVV10 with PAW at 450 eV, in the DFT code. The learned potential PET-MAD searched for the face's reconstruction and the film's placing, and DFT relaxed the lowest that it found, with the ceramic's lower half held and the film's outer layers rigid. There is no dipole correction. Each material's crystal and surface energy, and an insulator's band edges, were calculated once beforehand, and aren't among this design's timed runs.", "check_against_measurements": {"summary": "No measurement of wetting was found for these crystals, so the values are unchecked. On insulating oxides and halides, the same method's changes were 0.73 J/m² off, against 0.84 for predicting none.", "properties": {}}, "known_limit": "The work to part is the strained film's, while the metal's surface energy is the unstrained one. The contact angle, the cap on the work of adhesion and any interface energy therefore mix the two, and may be biased where the strain changes the film's area by over 5%, as it does in this cell. The size of that bias wasn't calculated.", "work_of_adhesion_J_per_m2": 0.94, "work_to_part_J_per_m2": 1.44, "work_to_part_before_sides_relax_J_per_m2": 1.57, "work_to_part_by_PET_MAD_J_per_m2": 0.95, "given_back_as_sides_relax_J_per_m2": {"film": 0.12, "ceramic": 0.02}, "contact_angle_degrees": 0, "metal_surface_energy_J_per_m2": 0.47, "ceramic_surface_energy_mean_of_both_faces_J_per_m2": 2.74, "first_layer_above_highest_ceramic_atom_angstrom": 2.27, "first_layer_to_nearest_ceramic_atom": {"Tl–Si": {"least_angstrom": 2.88, "mean_angstrom": 2.94, "film_atoms": 9, "film_atoms_near_the_least": 9, "near_means_within_angstrom": 0.35}, "Tl–Mo": {"least_angstrom": 3.41, "mean_angstrom": 3.65, "film_atoms": 9, "film_atoms_near_the_least": 6, "near_means_within_angstrom": 0.35}}, "in_the_top_angstrom_of_a_cell_of_the_bare_face": "1 Si", "area_angstrom2": 102.2, "film_principal_strains": [0.058, 0.018], "angle_as_laid_between_film_shortest_in_plane_bond_and_face_shortest_repeat_degrees": 0.0, "k_mesh": [4, 2, 1], "crystals": ["MoSi₂ is indexed in I4/mmm, with a = 3.197 Å, c = 7.811 Å, as DFT relaxed it. It started from the Crystallography Open Database's entry 1010282, which PET-MAD relaxed first."], "structure_relaxed_by_PET_MAD": {"cell_angstrom": [[-6.393, 0.0, 0.0], [-3.197, -15.984, 0.0], [0.0, 0.0, 32.004]], "elements": ["Si", "Si", "Si", "Si", "Si", "Si", "Si", "Si", "Si", "Si", "Mo", "Mo", "Mo", "Mo", "Mo", "Mo", "Mo", "Mo", "Mo", "Mo", "Si", "Si", "Si", "Si", "Si", "Si", "Si", "Si", "Si", "Si", "Si", "Si", "Si", "Si", "Si", "Si", "Si", "Si", "Si", "Si", "Mo", "Mo", "Mo", "Mo", "Mo", "Mo", "Mo", "Mo", "Mo", "Mo", "Si", "Si", "Si", "Si", "Si", "Si", "Si", "Si", "Si", "Si", "Si", "Si", "Si", "Si", "Si", "Si", "Si", "Si", "Si", "Si", "Mo", "Mo", "Mo", "Mo", "Mo", "Mo", "Mo", "Mo", "Mo", "Mo", "Si", "Si", "Si", "Si", "Si", "Si", "Si", "Si", "Si", "Si", "Tl", "Tl", "Tl", "Tl", "Tl", "Tl", "Tl", "Tl", "Tl", "Tl", "Tl", "Tl", "Tl", "Tl", "Tl", "Tl", "Tl", "Tl", "Tl", "Tl", "Tl", "Tl", "Tl", "Tl", "Tl", "Tl", "Tl", "Tl", "Tl", "Tl", "Tl", "Tl", "Tl", "Tl", "Tl", "Tl"], "positions_angstrom": [[-4.795, -11.188, 5.5], [-4.795, -7.992, 5.5], [-4.795, -4.795, 5.5], [-4.795, -1.598, 5.5], [-7.992, -11.188, 5.5], [-7.992, -7.992, 5.5], [-1.598, -4.795, 5.5], [-1.598, -1.598, 5.5], [-4.795, -14.385, 5.5], [-7.992, -14.385, 5.5], [-6.393, -12.787, 6.724], [-6.393, -9.59, 6.724], [-6.393, -6.393, 6.724], [-6.393, -3.196, 6.724], [-3.197, -12.787, 6.724], [-3.197, -9.59, 6.724], [-3.197, -6.393, 6.724], [-3.197, -3.196, 6.724], [-6.393, -15.983, 6.724], [-3.197, -15.983, 6.724], [-4.795, -11.188, 8.0], [-4.795, -7.992, 8.0], [-4.795, -4.795, 8.0], [-4.795, -1.598, 8.0], [-7.992, -11.188, 8.0], [-7.992, -7.992, 8.0], [-1.598, -4.795, 8.0], [-1.598, -1.598, 8.0], [-4.795, -14.385, 8.0], [-7.992, -14.385, 8.0], [-6.393, -12.787, 9.302], [-6.393, -9.59, 9.302], [-6.393, -6.393, 9.302], [-6.393, -3.196, 9.302], [-3.196, -12.787, 9.302], [-3.196, -9.59, 9.302], [-3.196, -6.393, 9.302], [-3.196, -3.196, 9.302], [-6.393, -15.983, 9.302], [-9.59, -15.983, 9.302], [-4.795, -11.188, 10.603], [-4.795, -7.992, 10.603], [-4.795, -4.795, 10.603], [-4.795, -1.598, 10.603], [-7.992, -11.188, 10.603], [-1.598, -7.992, 10.603], [-1.598, -4.795, 10.603], [-1.598, -1.598, 10.603], [-4.795, -14.385, 10.603], [-7.992, -14.385, 10.603], [-6.393, -12.786, 11.892], [-6.393, -9.589, 11.892], [-6.393, -6.392, 11.889], [-6.393, -3.196, 11.886], [-3.196, -12.786, 11.89], [-3.196, -9.589, 11.891], [-3.196, -6.393, 11.888], [-3.196, -3.196, 11.886], [-3.196, 0.001, 11.888], [-6.393, 0.002, 11.887], [-4.795, -11.188, 13.202], [-4.794, -7.99, 13.199], [-4.794, -4.794, 13.192], [-4.794, -1.599, 13.19], [-7.99, -11.188, 13.201], [-7.99, -7.989, 13.198], [-1.598, -4.793, 13.191], [-1.597, -1.599, 13.191], [-4.794, -14.387, 13.198], [-7.99, -14.387, 13.198], [-6.393, -12.791, 14.466], [-6.393, -9.586, 14.467], [-6.393, -6.387, 14.459], [-6.393, -3.196, 14.453], [-3.196, -12.79, 14.474], [-3.196, -9.586, 14.475], [-3.196, -6.388, 14.463], [-3.196, -3.196, 14.454], [-3.196, -0.005, 14.457], [-6.392, -0.004, 14.462], [-4.775, -11.189, 15.737], [-4.776, -7.975, 15.735], [-4.784, -4.781, 15.726], [-4.799, -1.608, 15.723], [-8.006, -11.19, 15.734], [-8.004, -7.978, 15.733], [-1.604, -4.783, 15.724], [-1.588, -1.608, 15.724], [-4.778, -14.401, 15.734], [-8.004, -14.401, 15.734], [-6.4, -4.117, 18.104], [-9.596, -2.322, 18.092], [-6.397, -0.492, 18.022], [-6.402, -7.693, 18.151], [-9.597, -5.936, 18.014], [-6.403, -11.204, 18.155], [-9.599, -9.458, 17.985], [-12.792, -14.718, 18.15], [-9.593, -12.942, 17.986], [-9.198, -4.085, 21.026], [-6.001, -2.324, 21.029], [-9.2, -0.526, 21.04], [-9.213, -7.642, 21.034], [-6.008, -5.884, 21.043], [-9.215, -11.192, 21.038], [-12.409, -9.429, 21.054], [-9.207, -14.747, 21.034], [-12.405, -12.962, 21.054], [-7.247, -4.064, 23.746], [-10.444, -2.288, 23.746], [-7.247, -0.512, 23.746], [-7.247, -7.616, 23.746], [-10.444, -5.84, 23.746], [-7.247, -11.168, 23.746], [-10.444, -9.392, 23.746], [-13.641, -14.72, 23.746], [-10.444, -12.944, 23.746], [-9.378, -4.064, 26.504], [-6.182, -2.288, 26.504], [-9.378, -0.512, 26.504], [-9.378, -7.616, 26.504], [-6.182, -5.84, 26.504], [-9.378, -11.168, 26.504], [-12.575, -9.392, 26.504], [-9.378, -14.72, 26.504], [-12.575, -12.944, 26.504]]}, "structure_relaxed_by_DFT": {"cell_angstrom": [[-6.393, 0.0, 0.0], [-3.197, -15.984, 0.0], [0.0, 0.0, 32.004]], "elements": ["Si", "Si", "Si", "Si", "Si", "Si", "Si", "Si", "Si", "Si", "Mo", "Mo", "Mo", "Mo", "Mo", "Mo", "Mo", "Mo", "Mo", "Mo", "Si", "Si", "Si", "Si", "Si", "Si", "Si", "Si", "Si", "Si", "Si", "Si", "Si", "Si", "Si", "Si", "Si", "Si", "Si", "Si", "Mo", "Mo", "Mo", "Mo", "Mo", "Mo", "Mo", "Mo", "Mo", "Mo", "Si", "Si", "Si", "Si", "Si", "Si", "Si", "Si", "Si", "Si", "Si", "Si", "Si", "Si", "Si", "Si", "Si", "Si", "Si", "Si", "Mo", "Mo", "Mo", "Mo", "Mo", "Mo", "Mo", "Mo", "Mo", "Mo", "Si", "Si", "Si", "Si", "Si", "Si", "Si", "Si", "Si", "Si", "Tl", "Tl", "Tl", "Tl", "Tl", "Tl", "Tl", "Tl", "Tl", "Tl", "Tl", "Tl", "Tl", "Tl", "Tl", "Tl", "Tl", "Tl", "Tl", "Tl", "Tl", "Tl", "Tl", "Tl", "Tl", "Tl", "Tl", "Tl", "Tl", "Tl", "Tl", "Tl", "Tl", "Tl", "Tl", "Tl"], "positions_angstrom": [[-4.795, -11.188, 5.5], [-4.795, -7.992, 5.5], [-4.795, -4.795, 5.5], [-4.795, -1.598, 5.5], [-7.992, -11.188, 5.5], [-7.992, -7.992, 5.5], [-1.598, -4.795, 5.5], [-1.598, -1.598, 5.5], [-4.795, -14.385, 5.5], [-7.992, -14.385, 5.5], [-6.393, -12.787, 6.724], [-6.393, -9.59, 6.724], [-6.393, -6.393, 6.724], [-6.393, -3.196, 6.724], [-3.197, -12.787, 6.724], [-3.197, -9.59, 6.724], [-3.197, -6.393, 6.724], [-3.197, -3.196, 6.724], [-6.393, -15.983, 6.724], [-3.197, -15.983, 6.724], [-4.795, -11.188, 8.0], [-4.795, -7.992, 8.0], [-4.795, -4.795, 8.0], [-4.795, -1.598, 8.0], [-7.992, -11.188, 8.0], [-7.992, -7.992, 8.0], [-1.598, -4.795, 8.0], [-1.598, -1.598, 8.0], [-4.795, -14.385, 8.0], [-7.992, -14.385, 8.0], [-6.393, -12.787, 9.302], [-6.393, -9.59, 9.302], [-6.393, -6.393, 9.302], [-6.393, -3.196, 9.302], [-3.196, -12.787, 9.302], [-3.196, -9.59, 9.302], [-3.196, -6.393, 9.302], [-3.196, -3.196, 9.302], [-6.393, -15.983, 9.302], [-9.59, -15.983, 9.302], [-4.795, -11.188, 10.603], [-4.795, -7.992, 10.603], [-4.795, -4.795, 10.603], [-4.795, -1.598, 10.603], [-7.992, -11.188, 10.603], [-1.598, -7.992, 10.603], [-1.598, -4.795, 10.603], [-1.598, -1.598, 10.603], [-4.795, -14.385, 10.603], [-7.992, -14.385, 10.603], [-6.392, -12.787, 11.91], [-6.392, -9.59, 11.91], [-6.392, -6.393, 11.908], [-6.392, -3.195, 11.907], [-3.195, -12.786, 11.911], [-3.195, -9.591, 11.911], [-3.195, -6.395, 11.908], [-3.195, -3.198, 11.907], [-3.195, -0.0, 11.908], [-6.392, 0.002, 11.908], [-4.792, -11.188, 13.222], [-4.792, -7.992, 13.22], [-4.792, -4.796, 13.215], [-4.792, -1.598, 13.215], [-7.987, -11.188, 13.223], [-7.987, -7.991, 13.22], [-1.595, -4.795, 13.215], [-1.595, -1.598, 13.215], [-4.792, -14.385, 13.22], [-7.987, -14.385, 13.22], [-6.39, -12.788, 14.478], [-6.391, -9.589, 14.478], [-6.391, -6.393, 14.479], [-6.39, -3.201, 14.487], [-3.189, -12.79, 14.517], [-3.189, -9.587, 14.517], [-3.19, -6.388, 14.504], [-3.192, -3.192, 14.486], [-3.193, -0.0, 14.478], [-6.388, -0.006, 14.505], [-4.792, -11.188, 15.758], [-4.791, -7.979, 15.754], [-4.79, -4.783, 15.748], [-4.791, -1.602, 15.75], [-7.984, -11.188, 15.762], [-7.986, -7.984, 15.759], [-1.596, -4.792, 15.751], [-1.594, -1.61, 15.75], [-4.791, -14.398, 15.755], [-7.985, -14.392, 15.758], [-6.402, -4.051, 18.048], [-9.597, -2.368, 18.043], [-6.402, -0.458, 17.956], [-6.4, -7.655, 18.135], [-9.601, -5.949, 17.959], [-6.398, -11.2, 18.163], [-9.6, -9.455, 17.924], [-12.793, -14.748, 18.132], [-9.597, -12.933, 17.922], [-9.366, -4.105, 20.882], [-6.163, -2.278, 20.876], [-9.352, -0.562, 20.888], [-9.364, -7.641, 20.876], [-6.151, -5.827, 20.884], [-9.36, -11.187, 20.87], [-12.53, -9.4, 20.902], [-9.358, -14.729, 20.874], [-12.531, -12.977, 20.903], [-7.223, -4.075, 23.451], [-10.42, -2.299, 23.451], [-7.223, -0.523, 23.451], [-7.223, -7.627, 23.451], [-10.42, -5.851, 23.451], [-7.223, -11.179, 23.451], [-10.42, -9.403, 23.451], [-13.616, -14.731, 23.451], [-10.42, -12.955, 23.451], [-9.354, -4.075, 26.209], [-6.158, -2.299, 26.209], [-9.354, -0.523, 26.209], [-9.354, -7.627, 26.209], [-6.158, -5.851, 26.209], [-9.354, -11.179, 26.209], [-12.551, -9.403, 26.209], [-9.354, -14.731, 26.209], [-12.551, -12.955, 26.209]]}, "work_of_adhesion_is_capped": "The calculated work to part is larger than the metal's own work of cohesion, so the work of adhesion is the latter. The work to part is the interface's, and a margin of under about 0.1 J/m² doesn't settle which would break first.", "run_times": ["search of a film's placings with PET-MAD (126 atoms): 69 s on 16 vCPUs (Intel Xeon).", "r²SCAN+rVV10 relaxation of a slab, 5 runs (36 to 126 atoms): 51 to 313 s each on 16 vCPUs (AMD EPYC, Intel Xeon)."]}